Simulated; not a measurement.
{"guest": "Ta", "face": "CoSi₂(110)", "about": "Ta in place of Si, from the face inwards. That bears on whether it gathers at the face of a growing film of CoSi2, or is buried in it. The face was cut from the crystal with a = 5.35 Å, with Co and Si outermost.", "method": "Plane-wave PAW DFT in VASP 6.6.1, with its usual datasets at 450 eV. rev-vdW-DF2 made the structures, from the proposals of the learned potential PET-MAD. RPBE, BEEF-vdW and r²SCAN+rVV10 are single points on those, with all lengths scaled to each one's own lattice. The face is an ideal one, in a small cell with no other defect, and energies are electronic unless they say otherwise. The slab is Co24Si48, 9.5 Å thick with its lowest 24 atoms held, in a cell of 0.81 nm² by 23 Å. Its k-mesh is 2×2 shifted for structures and 4×4 shifted for energies, which are extrapolated from a Gaussian smearing of 0.2 eV, and have a dipole correction. The slab's runs have no spin, and each state was tested for a magnet from one start in rev-vdW-DF2. Against rev-vdW-DF2's, lengths are +0.7% in RPBE, +0.2% in BEEF-vdW, -0.7% in r²SCAN+rVV10. The guest is counted from solid Ta, and the atom that it replaces from solid Si, which needn't be in equilibrium with this compound.", "search": "One Si atom was replaced in each of 3 of its planes. At each site, PET-MAD relaxed 32 starts up to 1.5 Å off the site, and DFT the lowest one or two that stayed within 2.4 Å of it and left the other atoms on theirs. Any structure in which whole planes of the film had slid was set aside, even if lower, since these values are for the unfaulted film. The guest may be lower between the atoms, on top of the face, or where a neighbour has filled the site, none of which is sought here, and nor is any barrier.", "known_errors": ["Our check against measurements, mostly quoted ones, had only lone atoms in pure metals, with no halogen and only two on a lattice site. It added the interstitials' zero-point energies. For the deepest H's energy against the enthalpy of solution in the bulk, in 14 cases (H), rev-vdW-DF2 was off by a mean 0.11 eV (24% of their mean size), and by 21% in the changes between them, which met our mark. The first figure is 42% in RPBE, 52% in BEEF-vdW and 23% in r²SCAN+rVV10. For the face's state against the deepest, beside the enthalpy of segregation, in 15 cases (C, S, Si and H), rev-vdW-DF2 was off by a mean 0.29 eV (23% of their mean size), and by 56% in the changes between them, which missed our mark. The first figure is 25% in RPBE, 25% in BEEF-vdW and 30% in r²SCAN+rVV10. Those on a lattice site were off by 0.70 eV (50%) and 0.75 eV (79%), against measurements that we had marked beforehand as weak.", "In random samples, the differences between a case's states and tops moved by a mean 0.01 eV (1% of their mean size) and at most 0.10 eV, in 174 cases, with two more k-points each way in rev-vdW-DF2. Lone atoms' formation energies then moved by a mean 0.01 eV (1% of their mean size) and at most 0.14 eV, in 171 cases. The Bader charges' grid wasn't tested.", "Our DFT code, a second code with its own datasets, differed on the energies between states and tops by a mean 0.02 eV (1% of their mean size) and at most 0.14 eV, in 122 cases, and in r²SCAN+rVV10 by a mean 0.02 eV (1% of their mean size) and at most 0.15 eV, in 122 cases. It didn't repeat the formation energies.", "On lattice sites, a larger slab moved those differences in rev-vdW-DF2 by a mean 0.11 eV (13% of their mean size) and at most 0.53 eV, in 18 cases, and the formation energies by a mean 0.09 eV (5% of their mean size) and at most 0.59 eV, in 20 cases.", "Between the atoms, a larger slab moved those differences in rev-vdW-DF2 by a mean 0.08 eV (4% of their mean size) and at most 0.37 eV, in 9 cases, and the formation energies by a mean 0.05 eV (4% of their mean size) and at most 0.20 eV, in 9 cases.", "With three times the starts, on the same potential, 1 of 119 states and 1 of 15 tops were new or over 0.05 eV lower."], "sites": [{"site_under_the_outermost_atoms_Å": 0.0, "the_guest_lies": "in the site", "formation_energy_eV": {"rev-vdW-DF2": 1.07, "RPBE": 1.01, "BEEF-vdW": 1.06, "r²SCAN+rVV10": 1.08, "range": "0.07 eV, 7% of their mean size", "signs": "agree"}, "energy_over_that_at_3.8_Å_eV": {"rev-vdW-DF2": 0.57, "RPBE": 0.55, "BEEF-vdW": 0.52, "r²SCAN+rVV10": 0.46, "range": "0.11 eV, 21% of their mean size", "signs": "agree"}, "in_rev-vdW-DF2": {"move_off_the_site_Å": 0.22, "height_over_the_clean_face's_outermost_atoms_Å": 0.17, "nearest_neighbours_Å": {"Co": [2.36, 2.43, 2.43], "Si": [2.65, 2.71, 2.79, 2.79]}, "bader_charge_e": 1.05, "largest_move_of_a_film_atom_Å": 0.14, "it_and_its_neighbours_Å": "Ta 0.00 0.00 0.17; Co -0.71 -1.01 -1.85; Co 2.42 0.04 -0.02; Co -0.77 2.30 -0.02; Si -1.53 -2.16 0.08; Si 1.56 2.20 -0.03; Si 1.62 -1.02 -1.87; Si -1.50 1.18 -1.87"}}, {"site_under_the_outermost_atoms_Å": 1.9, "the_guest_lies": "in the site", "formation_energy_eV": {"rev-vdW-DF2": 0.29, "RPBE": 0.26, "BEEF-vdW": 0.32, "r²SCAN+rVV10": 0.38, "range": "0.12 eV, 38% of their mean size", "signs": "agree"}, "energy_over_that_at_3.8_Å_eV": {"rev-vdW-DF2": -0.2, "RPBE": -0.2, "BEEF-vdW": -0.22, "r²SCAN+rVV10": -0.24, "range": "0.04 eV, 19% of their mean size", "signs": "agree"}, "in_rev-vdW-DF2": {"move_off_the_site_Å": 0.08, "height_over_the_clean_face's_outermost_atoms_Å": -1.79, "nearest_neighbours_Å": {"Co": [2.34, 2.39, 2.39, 2.43], "Si": [2.7, 2.72, 2.72, 2.74, 2.76, 2.76]}, "bader_charge_e": 1.19, "largest_move_of_a_film_atom_Å": 0.18, "it_and_its_neighbours_Å": "Ta 0.00 0.00 -1.79; Co -0.79 -1.11 0.12; Co -0.78 2.25 -1.93; Co 2.38 0.02 -1.93; Co -0.79 -1.12 -3.80; Si -1.56 -2.21 -1.83; Si -1.54 1.21 0.10; Si 1.65 -1.06 0.10; Si 1.58 2.24 -1.84; Si -1.54 1.10 -3.79; Si 1.55 -1.09 -3.79"}}, {"site_under_the_outermost_atoms_Å": 3.8, "the_guest_lies": "in the site", "formation_energy_eV": {"rev-vdW-DF2": 0.5, "RPBE": 0.46, "BEEF-vdW": 0.54, "r²SCAN+rVV10": 0.62, "range": "0.16 eV, 30% of their mean size", "signs": "agree"}, "in_rev-vdW-DF2": {"move_off_the_site_Å": 0.1, "height_over_the_clean_face's_outermost_atoms_Å": -3.7, "nearest_neighbours_Å": {"Co": [2.38, 2.38, 2.39, 2.4], "Si": [2.71, 2.72, 2.73, 2.73, 2.75, 2.75]}, "bader_charge_e": 1.18, "largest_move_of_a_film_atom_Å": 0.17, "it_and_its_neighbours_Å": "Ta 0.00 0.00 -3.70; Co -0.79 2.24 -3.74; Co 2.38 0.00 -3.74; Co -0.80 -1.13 -1.76; Co -0.79 -1.12 -5.67; Si -1.56 -2.21 -3.74; Si 1.57 2.22 -3.78; Si 1.60 -1.11 -1.78; Si -1.58 1.14 -1.78; Si -1.55 1.11 -5.68; Si 1.56 -1.09 -5.68"}}], "run_times": ["rev-vdW-DF2 single points on a crystal at several volumes in VASP, 3 runs (1 to 3 atoms): 390 to 398 s each on 16 vCPUs (AMD EPYC).", "RPBE single points on a crystal at several volumes in VASP, 3 runs (1 to 3 atoms): 23 to 37 s each on 16 vCPUs (AMD EPYC).", "BEEF-vdW single points on a crystal at several volumes in VASP, 3 runs (1 to 3 atoms): 386 to 445 s each on 16 vCPUs (AMD EPYC).", "r²SCAN+rVV10 single points on a crystal at several volumes in VASP, 3 runs (1 to 3 atoms): 97 to 367 s each on 16 vCPUs (AMD EPYC).", "a search with the learned potential PET-MAD, 4 runs (72 atoms): 53 to 111 s each on 16 vCPUs (AMD EPYC, Intel Xeon).", "rev-vdW-DF2 relaxation of a slab in VASP, with the learned potential PET-MAD choosing the steps, 6 runs (72 atoms): 403 to 682 s each on 16 vCPUs (AMD EPYC, Intel Xeon).", "rev-vdW-DF2 single point on a slab in VASP, with Bader's charges by critic2, 4 runs (72 atoms): 481 to 645 s each on 16 vCPUs (AMD EPYC).", "RPBE, BEEF-vdW and r²SCAN+rVV10 single points on a slab in VASP, 4 runs (72 atoms): 2,186 to 3,822 s each on 16 vCPUs (AMD EPYC).", "rev-vdW-DF2 test for spin in VASP, 4 runs (72 atoms): 461 to 1,066 s each on 16 vCPUs (AMD EPYC, Intel Xeon)."]}